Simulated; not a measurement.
{"formula": "Sr3AgAu3", "space_group": "C2/m", "property": "plasma frequency and Fermi velocity", "method": {"name": "r²SCAN", "program": "The DFT code and BoltzTraP2 26.3.1", "known_error": "In our tests on 28 metals, its plasma frequencies missed the measured ones by 13% in the median and were mostly too high, most of all in the magnets Fe and FeSn, at 1.7 and 2.6 times the measured."}, "notes": ["BoltzTraP2 interpolated the bands from 2881 irreducible k-points. The sums over the Fermi surface are at 300 K, without spin–orbit coupling. The plasma frequency is Drude's, unscreened. All electrons are taken to have one mean free path λ, which isn't calculated. Correlations that make electrons heavier are left out."], "values": {"plasma_frequency_eV": 3.2, "rms_fermi_velocity_1e5_m_per_s": 4.6, "resistivity_times_mean_free_path_1e-16_ohm_m2": 25.2, "lowest_plasma_frequency_eV": 2.77, "highest_plasma_frequency_eV": 3.7, "resistivity_times_mean_free_path_along_best_axis_1e-16_ohm_m2": 21.8, "resistivity_times_mean_free_path_along_worst_axis_1e-16_ohm_m2": 31.9}, "structure": {"cell": {"a": 11.575, "b": 4.51, "c": 15.784, "beta": 109.2}, "sites": [["Sr", "4i", 0.0366, 0, 0.39], ["Sr", "4i", 0.1039, 0, 0.9223], ["Sr", "4i", 0.2437, 0, 0.233], ["Ag", "4i", 0.2643, 0, 0.6091], ["Au", "4i", 0.3721, 0, 0.4553], ["Au", "4i", 0.3875, 0, 0.9219], ["Au", "4i", 0.4712, 0, 0.7682]], "relaxed_in": "r²SCAN", "starting_structure": "a calculated one from the Alexandria database"}, "ground_state": {"method": "r²SCAN", "program": "dft", "energy_above_hull_meV_per_atom": 18, "magnetic_order": "none"}, "notes_on_the_results": {"notes": ["The plasma frequency is 3.70 eV normal to the ab plane, 3.05 along b and 2.77 along a, with a root mean square of 3.20. On their own k-mesh, these sums have 0.51 states per eV and atom at the Fermi level.", "The resistivity times λ is 21.8 × 10⁻¹⁶ Ω m² at 5° from the normal to the ab plane, 24.0 along b and 31.9 at 5° from a, with a harmonic mean of 25.2."]}, "run_times": {"this_property": ["r²SCAN single point with band energies, 13 runs (14 atoms, 120 k-points): from 23 s (bands at 64 k-points) to 69 s (bands at 320 k-points) on 16 vCPUs (AMD EPYC), summing to 11 min.", "BoltzTraP2, band interpolation and Boltzmann transport, 5 runs (14 atoms, 7 bands): from 3 s (64 irreducible k-points) to 45 s (2,881 irreducible k-points) on 4 vCPUs (AMD EPYC), summing to 62 s.", "Together these used 3.0 vCPU-hours."]}}